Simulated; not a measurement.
{"film": "amorphous In–Ga–Zn oxide (In:Ga:Zn = 4:2:3)", "defect": "one added H", "method": "Plane-wave PAW DFT in VASP 6.6.1, with the potentials In_d, Ga_d_GW, Zn, O and H, at 450 eV, in a periodic amorphous cell of about 72 metal atoms, made self-consistent at the one k-point (¼, ¼, ¼). Each run begins with a rough one in PBEsol, which in a charged cell gives a BRMIX warning, as it starts from neutral atoms. Every run is a single point at a structure that r²SCAN relaxed in our DFT code, in a cell that a learned potential had quenched. A defect's structure is a minimum from a search about one site. It needn't be the lowest there, nor its charge the stable one. The cell has one defect for about 100 O, and a uniform background cancels any charge. Its O are matched to the perfect film's by the least movement, which also names any vacant site, and a distance from the defect is from the nearest of that site and its H. r²SCAN and LAK are meta-GGAs, and HSE06 is a screened hybrid. A shift is a core electron's binding energy, as XPS sees it, less its element's mean in the perfect cell. An initial-state shift has no hole, and is that of the depth of r²SCAN's 1s level, for the metals too. A shift with the hole comes from the cost in total energy of taking an electron from one atom's O 1s, In 3d, Ga 2p or Zn 2p shell and out of the cell, while the valence electrons relax, without spin, and the atoms and the other core electrons are held. That cost less the 1s level's depth is set against its mean over eight O, or two atoms of that metal, drawn at random from the perfect cell, and the difference is added to the initial-state shift. A defect's cell is aligned with the perfect one on the levels of the half of the atoms that lie furthest from the defect. The atoms described are any hydroxyl's O, the nearest metal to any H on metal and, where electrons are trapped, the nearby metal or pair of metals whose spheres gain most s electrons in r²SCAN. Beside an H, those must also match the metals that hold the electrons in our DFT code. If that leaves no O or no metal, the most changed one is added, which is that within 4 Å whose 1s level the defect moves most, up or down. In, Ga and Zn count as bonded to O within 2.65, 2.35 and 2.5 Å, and to H within 2.45, 2.2 and 2.25, and H to O within 1.3.", "film's_making": "The film is modelled by 6 cubic, periodic and stoichiometric cells of 168 atoms, with no surface and no hydrogen of their own. A learned potential cooled each from a melt, at 10 K/ps from 1,900 to 700 K, at no pressure. 2 more of this film's cells were dropped for beginning to crystallise. r²SCAN relaxed the cells to zero pressure, though a cube keeps a shear stress of about 1 GPa, and aged them: it put a vacancy (neutral, and +2) or a proton at each O, or a hydride beside each metal atom, relaxed, undid that and relaxed again, and kept any form that was over 0.04 eV lower with no O–O or metal–metal bond. A wider search can still find lower ones. A sputtered or ALD film isn't made so, and its structure may differ.", "known_errors": "An initial-state shift can have the wrong sign beside a defect: in our first 450 or so defects, r²SCAN's hole added 0.4 to 1.0 eV at a hydroxyl, and took 0.3 to 1.0 eV from a metal with trapped electrons, 0.2 ± 0.1 from a hydride's metal and 0.1 ± 0.2 from an O beside a vacancy. Beside a charged defect that was alone, with no free carriers, the shifts would be roughly 0.2 eV higher for each positive charge and lower for each negative one, which can be 100% of them, and that isn't added. The few drawn atoms leave the zero of the shifts with a hole unsure by about 0.04 eV, or 8% of a shift of 0.5 eV. In five defects' cells, a cutoff of 600 eV or four k-points moved r²SCAN's shifts by at most 0.01 eV, or 2% of their mean size. Between gases, such shifts were within about 5% of those of PySCF with all electrons, though each metal had only two or three gases. No larger cell was tried, and no second code has repeated a film.", "lab_check": "Against hydroxyls' measured O 1s shifts in eight crystalline hydroxides and oxyhydroxides, r²SCAN's were 14% (0.16 eV) off on average, mostly too small, which passes our bar of 25%. LAK's and HSE06's were 12% off. In amorphous InGaZnO₄, ZnGa₂O₄ and ZnAl₂O₄, seven separations of O 1s from a metal's line, less the same in that metal's own oxide, were 92% (0.23 eV) off in r²SCAN, which misses that bar, though the sources themselves scatter by 0.1 to 0.3 eV. The shifts of metal–metal bonds in GaSe and InSe had the right sign and were 33% too small, but are too few for a test. No shift at a vacancy or a hydride was checked.", "series": "XPS shifts: added H atoms in amorphous In–Ga–Zn oxide (In:Ga:Zn = 4:2:3)", "cell": {"name": "cell 3, site 76", "atoms_with_no_defect": "In32 Ga16 Zn24 O96", "side_Å": 13.0, "film's_density_g/cm³": 6.04}, "charge": "−1", "hydrogen_is": "H on metal", "atoms_within_4_Å_of_the_defect_or_described_below,_by_their_numbers_in_this_cell,_xyz_in_Å": "H 168: 0.00 0.00 0.00; In 27: 0.53 1.17 1.23; In 16: -1.70 0.62 -1.21; Zn 50: 1.90 -1.41 -0.21; O 76: 0.97 -1.16 -1.84; O 128: -2.36 -0.43 0.49; In 29: -1.06 -1.94 1.08; O 94: -0.09 1.93 -1.64; O 74: 0.27 -0.72 2.56; O 78: 2.41 -0.11 1.20; O 100: 0.78 -2.87 0.77; In 0: 1.57 0.60 -2.66; O 129: -1.63 2.21 1.56; O 120: 1.56 2.91 0.39; O 81: -1.49 -2.95 -0.78; O 157: -1.72 -0.47 -2.92; In 26: -0.67 -2.21 -2.74; Ga 46: 2.08 -1.18 2.71; O 151: 3.21 1.15 -1.35; Ga 34: 0.18 3.60 -0.84; O 150: 0.87 2.44 2.86; In 22: -3.20 0.69 2.05; O 116: -3.19 2.03 -1.19", "about_this_form": ["This form came from a search for H on metal, which usually isn't the lowest at this charge: in r²SCAN a hydroxyl beside a metal–metal bond is often lower."], "atoms": [{"line": "O 1s of atom 128", "is": "the most changed O within 4 Å", "neighbours_(and_how_many_O_each_metal_has)": "In at 2.08 Å (5 O), In at 2.09 Å (5 O), In at 2.11 Å (4 O)", "from_the_defect_Å": 2.45, "in_the_perfect_film": "In at 2.09 Å (5 O), In at 2.12 Å (4 O), In at 2.19 Å (5 O), In at 2.39 Å (7 O)", "moved_from_there_Å": 0.8, "initial-state_shift_in_r²SCAN_eV": -0.31, "of_which_the_change_from_the_perfect_film_eV": -0.73, "shift_with_the_hole_eV": {"r²SCAN": -0.59, "LAK": -0.59, "HSE06": -0.58}}, {"line": "In 3d of atom 27", "is": "the nearest metal to an H on metal", "neighbours": "O at 2.10, 2.19, 2.28, 2.32 and 2.42 Å; H at 1.77 Å; nearest metal Ga at 3.10 Å", "from_the_defect_Å": 1.77, "in_the_perfect_film": "O at 2.15, 2.22, 2.27, 2.33, 2.39, 2.40 and 2.40 Å; nearest metal Ga at 3.08 Å", "moved_from_there_Å": 0.23, "initial-state_shift_in_r²SCAN_eV": 0.45, "of_which_the_change_from_the_perfect_film_eV": -0.25, "shift_with_the_hole_eV": {"r²SCAN": 0.19, "LAK": 0.24, "HSE06": 0.2}}], "other_atoms_within_4_Å": {"columns": "the atom (and its neighbours), its distance from the defect in Å, its initial-state shift in r²SCAN, and the change in that from the perfect film, in eV", "rows": ["In 16 (4 O and 1 H, was 4 O) 2.18 -0.14 -0.17", "Zn 50 (4 O) 2.38 0.16 -0.16", "O 76 (In2Zn) 2.38 -0.34 -0.48", "In 29 (5 O) 2.46 -0.09 0.01", "O 94 (In2Ga) 2.53 -0.19 -0.51", "O 74 (In2GaZn) 2.67 0.11 0.03", "O 78 (InGaZn2) 2.70 0.47 -0.17", "O 100 (In2Zn2) 3.07 0.19 -0.08", "In 0 (5 O, was 4 O) 3.15 -0.16 -0.26", "O 129 (In4) 3.16 -0.02 0.08", "O 120 (In2Ga2) 3.32 -0.16 0.33", "O 81 (In2Ga) 3.39 -0.12 -0.11", "O 157 (In2Zn) 3.42 -0.45 -0.19", "In 26 (6 O) 3.59 -0.66 -0.15", "Ga 46 (4 O) 3.61 0.19 -0.04", "O 151 (In3Zn) 3.66 -0.03 -0.03", "Ga 34 (5 O) 3.70 0.24 -0.02", "O 150 (In3Ga) 3.86 0.36 0.17", "In 22 (5 O) 3.86 -0.23 -0.19", "O 116 (In3) 3.96 -0.18 -0.12"]}, "initial-state_shifts_in_r²SCAN_of_the_cell's_96_O": {"mean_change_from_the_perfect_film_of_the_13_within_4_Å_eV": -0.14, "greatest_eV": {"here": 1.13, "at_the_same_sites_in_the_perfect_film": 1.06}, "number_over_+0.8_eV": {"here": 2, "at_the_same_sites_in_the_perfect_film": 2}}, "rough_addition_to_the_shifts_beside_the_defect_if_it_were_alone,_with_no_background_or_free_carriers,_as_a_point_charge_in_the_film's_calculated_static_permittivity_eV": -0.2, "mean_seconds_for_one_hole_on_16_vCPUs,_with_the_last_two_starting_from_r²SCAN's_orbitals": {"the start in PBEsol": 289, "r²SCAN": 481, "LAK": 619, "HSE06": 3256}, "run_times": ["r²SCAN ground state, with core levels and field gradients, in VASP, 2 runs (168 to 169 atoms): 706 to 734 s each on 16 vCPUs (AMD EPYC).", "single points with a core hole in r²SCAN, then LAK, then HSE06, in VASP, 2 runs (169 atoms): 4,286 to 5,008 s each on 16 vCPUs (AMD EPYC).", "LAK ground state, with core levels and field gradients, in VASP (169 atoms): 849 s on 16 vCPUs (AMD EPYC).", "HSE06 ground state, with core levels and field gradients, in VASP (169 atoms): 3,799 s on 16 vCPUs (AMD EPYC)."]}